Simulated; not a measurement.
{"formula": "NaSn2SbBr8", "space_group": "P2/m", "property": "electric field gradients and quadrupole couplings", "method": {"name": "r²SCAN+rVV10", "program": "dft", "known_error": "In our tests on 74 crystals, 83 quadrupole couplings of various elements lay typically 10% from the measured ones, and within 25% four times in five, though small ones can be far off."}, "notes": ["The gradients are for atoms at rest. Vzz is the tensor's principal value of largest size. A coupling is the size of eQVzz/h, for the isotope's tabulated quadrupole moment Q (Stone, IAEA, INDC(NDS)-0833, 2021). A site's number counts its element's sites in the structure's order.", "Spin–orbit coupling is left out, which can move the gradients at and beside Sn and Sb. In our tests it moved some heavy elements' by next to nothing, and Bi's in Bi₂Se₃ by over half.", "The remaining notes are on the crystal's structure and ground state.", "The gap of a halide in r²SCAN+rVV10 is typically 25 to 35% too narrow, by our tests.", "With spin–orbit coupling a gap in r²SCAN+rVV10 is usually too narrow, so it needn't be nearer the real one than the gap without."], "values": {"sites": {"Na": {"Vzz_1e21_V_per_m2": 0.5, "asymmetry": 0.45, "isotope": "23Na", "quadrupole_coupling_size_MHz": 1.25, "highest_NQR_line_MHz": 0.647}, "Sn": {"Vzz_1e21_V_per_m2": -3.31, "asymmetry": 0.64}, "Sb": {"Vzz_1e21_V_per_m2": 2.76, "asymmetry": 0.59, "isotope": "121Sb", "quadrupole_coupling_size_MHz": 36.3, "highest_NQR_line_MHz": 10.3}, "Br1": {"Vzz_1e21_V_per_m2": -19.3, "asymmetry": 0.01, "Vzz_axis": "at 88° to its shortest bond (to Sn)", "isotope": "79Br", "quadrupole_coupling_size_MHz": 144, "highest_NQR_line_MHz": 72.1}, "Br2": {"Vzz_1e21_V_per_m2": 27.8, "asymmetry": 0.61, "Vzz_axis": "towards a neighbouring Sb", "isotope": "79Br", "quadrupole_coupling_size_MHz": 207, "highest_NQR_line_MHz": 110}, "Br3": {"Vzz_1e21_V_per_m2": 27.1, "asymmetry": 0.57, "Vzz_axis": "at 13° to its shortest bond (to Sb)", "isotope": "79Br", "quadrupole_coupling_size_MHz": 202, "highest_NQR_line_MHz": 106}}}, "structure": {"cell": {"a": 6.662, "b": 8.427, "c": 7.078, "beta": 91.3}, "sites": [["Na", "1a", 0, 0, 0], ["Sn", "2l", 0.5, 0.2473, 0.5], ["Sb", "1b", 0, 0.5, 0], ["Br", "2m", 0.2583, 0, 0.6504], ["Br", "2n", 0.2246, 0.5, 0.6707], ["Br", "4o", 0.2478, 0.2572, 0.1478]], "relaxed_in": "r²SCAN+rVV10", "starting_structure": "a calculated one from the Alexandria database"}, "ground_state": {"method": "r²SCAN+rVV10", "program": "dft", "energy_above_hull_meV_per_atom": 42, "magnetic_order": "none"}, "notes_on_the_results": {"notes": ["By Löwdin's projections, Br1's p orbital along the axis of Vzz holds 1.93 electrons, and the two across it 1.73 each on average; Br2's p orbital along the axis of Vzz holds 1.60 electrons, and the two across it 1.88 each on average; Br3's p orbital along the axis of Vzz holds 1.62 electrons, and the two across it 1.90 each on average. These counts move charge from anions to cations, so they compare only between sites with like neighbours, and to about 0.03 electron. In our tests such counts followed large changes of a gradient, but not always those of about 10%."]}, "run_times": {"this_property": ["r²SCAN+rVV10 single point with electric field gradients (12 atoms, 96 k-points): 8 s on 16 vCPUs (Intel Xeon).", "r²SCAN+rVV10 single point (12 atoms, 96 k-points): 15 s on 16 vCPUs (Intel Xeon).", "Together these used 6.1 vCPU-minutes."]}}